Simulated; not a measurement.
{"formula": "CaGd2B10O19", "space_group": "C2", "property": "relaxed structure and formation energy", "method": {"name": "r²SCAN", "program": "dft", "known_error": "On oxides and halides in our tests, it missed measured formation enthalpies by 0.07 eV per atom and volumes by 1% on average. Its competing phases and elements may have used any of our builds. Put on one zero, their energies agreed within 0.13 meV per atom in nine of ten, but about one magnetic run in fifty ended in another state."}, "notes": ["A learned potential took the relaxation's first steps, and DFT finished it. No distortion of lower symmetry was looked for, except any that an order of spins or orbitals brings, so the crystal may be unstable against one.", "The hull is built from a list of measured and predicted phases of these elements, in the same method. Most of those were relaxed by a learned potential and then loosely by DFT, which in a few left the potential's cell as it was.", "A label such as B1 counts that element's sites, in the structure's order.", "Our list of phases has no other structure of this formula, so none was compared.", "The gap in r²SCAN is typically 20 to 30% too narrow, by our tests.", "r²SCAN can choose the wrong magnetic order, or give one to a crystal that really has none."], "caution": "Some of these results are doubtful; see the notes after them.", "values": {"formation_energy_eV_per_atom": -2.896, "energy_above_hull_meV_per_atom": 0, "cohesive_energy_eV_per_atom": 6.83, "band_gap_eV": 4.29, "gap_is_direct": false, "least_direct_gap_eV": 4.35, "density_g_per_cm3": 4.03, "volume_Å3_per_atom": 9.88, "magnetic_order": "ferromagnetic", "kind_of_order_is_decided_in_this_method": false, "net_moment_μB_per_formula_unit": 14.0, "dimensions_of_bonding": 3, "is_polar": true, "nearest_neighbours_Å": {"B–O": 1.34, "Gd–O": 2.18, "Ca–O": 2.31}, "neighbours": {"Ca": "8 O (4 at 2.31, 2 at 2.44 and 2 at 2.63 Å)", "Gd": "10 O at 2.18 to 2.73 Å [1 more O at 3.41 Å]", "B1 and B5": "3 O at 1.34 to 1.40 Å", "B2, B3 and B4": "4 O at 1.44 to 1.51 Å", "O1, O3 and O8": "2 B at 1.38 to 1.51 Å (117 to 142° apart) and 2 Gd at 2.56 to 2.73 Å", "O2": "2 B at 1.46 Å (118° apart), 1 Ca at 2.31 Å and 1 Gd at 2.66 Å", "O4, O5 and O10": "2 B at 1.35 to 1.49 Å (113 to 121° apart) and 1 Gd at 2.42 to 2.63 Å", "O6 and O7": "2 B at 1.38 to 1.47 Å (120 to 124° apart) and 1 Ca at 2.31 to 2.44 Å", "O9": "1 B at 1.34 Å, 1 Gd at 2.18 Å and 1 Ca at 2.63 Å"}, "shortest_distances_of_other_pairs_Å": {"Ca–B": 2.86, "Ca–Gd": 3.85}, "lowest_mixture_of_other_formulas": [{"formula": "CaB4O7", "space_group": "P2_1/c", "share_of_atoms": 0.375, "formation_energy_eV_per_atom": -2.802, "structure_is_from": "the Materials Project"}, {"formula": "Gd2B4O9", "space_group": "P-1", "share_of_atoms": 0.312, "formation_energy_eV_per_atom": -3.071, "structure_is_from": "the Materials Project"}, {"formula": "GdB5O9", "space_group": "P2_1/c", "share_of_atoms": 0.312, "formation_energy_eV_per_atom": -2.822, "structure_is_by_analogy": true}], "energy_above_that_mixture_meV_per_atom": -4}, "structure": {"cell": {"a": 10.861, "b": 6.496, "c": 8.965, "beta": 91.96}, "sites": [["Ca", "2a", 0, 0.0066, 0], ["Gd", "4c", 0.1578, 0.1796, 0.643], ["B", "4c", 0.0433, 0.5103, 0.343], ["B", "4c", 0.0731, 0.8805, 0.3751], ["B", "4c", 0.1104, 0.7491, 0.7715], ["B", "4c", 0.1776, 0.203, 0.296], ["B", "4c", 0.2325, 0.2111, 0.026], ["O", "2b", 0, 0.9539, 0.5], ["O", "4c", 0.0097, 0.898, 0.7557], ["O", "4c", 0.0744, 0.3089, 0.3751], ["O", "4c", 0.0698, 0.5406, 0.7195], ["O", "4c", 0.1199, 0.6655, 0.3878], ["O", "4c", 0.1464, 0.1911, 0.1372], ["O", "4c", 0.1459, 0.7409, 0.9308], ["O", "4c", 0.1857, 0.0018, 0.3697], ["O", "4c", 0.1904, 0.1914, 0.8843], ["O", "4c", 0.211, 0.8217, 0.6809]], "relaxed_in": "r²SCAN", "before_relaxation": {"source": "a guess, made by putting other elements into another crystal's structure, and relaxing or resizing it with learned potentials", "space_group": "C2", "cell": {"a": 10.879, "b": 6.512, "c": 8.986, "beta": 92.08}, "sites": [["Ca", "2a", 0, 0, 0], ["Gd", "4c", 0.158, 0.179, 0.644], ["B", "4c", 0.0414, 0.5109, 0.3431], ["B", "4c", 0.0727, 0.8804, 0.3757], ["B", "4c", 0.1121, 0.7504, 0.7699], ["B", "4c", 0.1758, 0.2034, 0.2966], ["B", "4c", 0.2317, 0.2089, 0.0271], ["O", "2b", 0, 0.9525, 0.5], ["O", "4c", 0.011, 0.8987, 0.7544], ["O", "4c", 0.072, 0.3083, 0.3734], ["O", "4c", 0.0726, 0.5429, 0.7165], ["O", "4c", 0.1195, 0.6655, 0.3863], ["O", "4c", 0.1456, 0.1872, 0.1378], ["O", "4c", 0.1473, 0.7402, 0.9291], ["O", "4c", 0.1848, 0.0032, 0.3716], ["O", "4c", 0.19, 0.1884, 0.8856], ["O", "4c", 0.2135, 0.8243, 0.6811]]}}, "notes_on_the_results": {"notes": ["The lowest orders that were compared lie within 1 meV per magnetic atom of each other, so in this method the crystal would order only below about 10 K, if at all, unless other pairs of spins couple more strongly.", "Through its 8 O, Ca shares edges with 2 Gd and 4 B, and corners with 6 B. Through its 10 O, Gd shares a face with 1 Gd, edges with 1 Ca and 6 B, and corners with 2 Gd and 7 B. Through its 3 to 4 O, each B shares edges with 0 to 1 Ca and 0 to 3 Gd, and corners with 0 to 1 Ca, 0 to 3 Gd and 2 to 4 B (B–O–B 113 to 142°).", "The formation energy is relative to fcc Ca, ferromagnetic hcp Gd, α-rhombohedral B and O₂ molecules.", "The relaxed crystal is itself among the listed phases, one built by analogy with a form of CaPr₂B₁₀O₁₉.", "The magnetic order is undecided, since the lowest states are too close to rank with confidence.", "The band gap runs from the top of the valence bands at a point near k = (0.33, 0, 0.33) in the majority spin to the bottom of the conduction bands at the zone-boundary point k = (0, 0, 0.5) in the other. At their nearest, the two edges' k-points lie 0.22 Å⁻¹ apart. The least direct gap within one spin lies at the zone-boundary point k = (1, 0, 0). Here k is in the reciprocal axes of the conventional cell."]}, "run_times": {"relaxation_and_ground_state": ["The learned potential PET-OMat, first guess at the structure, which DFT may not use (32 atoms): 12 s on 4 vCPUs (AMD EPYC).", "r²SCAN single point, 12 runs (spin-polarised): from 10 s (64 atoms, 18 k-points, light settings) to 60 s (32 atoms, 144 k-points) on 16 vCPUs, summing to 4.6 min.", "r²SCAN single point, 2 runs (32 atoms, 24 k-points, spin-polarised, light settings): 25 to 27 s each on 4 vCPUs (Intel Xeon).", "r²SCAN relaxation (32 atoms, 36 k-points, spin-polarised, 6 steps): 28 s on 16 vCPUs (Intel Xeon).", "r²SCAN single point with band energies, 2 runs (32 atoms, 144 k-points, spin-polarised): 50 s (bands at 76 k-points) and 86 s (bands at 43 k-points) on 16 vCPUs.", "Together these used 2.0 vCPU-hours."]}}